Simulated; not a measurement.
{"formula": "Rb3Mn2Cl4F3", "space_group": "Imm2", "property": "relaxed structure and formation energy", "method": {"name": "r²SCAN+U (U = 1.7 eV on Mn)", "program": "dft", "known_error": "On oxides and halides with a U in our tests, it missed measured formation enthalpies by 0.03 eV per atom and volumes by 1% on average. Its competing phases and elements may have used any of our builds. Put on one zero, their energies agreed within 0.13 meV per atom in nine of ten, but about one magnetic run in fifty ended in another state."}, "notes": ["A learned potential took the relaxation's first steps, and DFT finished it. No distortion of lower symmetry was looked for, except any that an order of spins or orbitals brings, so the crystal may be unstable against one.", "The hull is built from a list of measured and predicted phases of these elements, in the same method. Most of those were relaxed by a learned potential and then loosely by DFT, which in a few left the potential's cell as it was.", "The energies of the metals with a U, and of O₂, F₂ and Cl₂, each have a shift that is fitted to measured formation enthalpies.", "In our tests on fluorides of Cr and Co, the method favoured the metal's higher valence by about 0.2 eV per metal atom, which bears on the energy above the hull.", "A label such as Rb1 counts that element's sites, in the structure's order.", "The formation energy is relative to bcc Rb, Mn's fitted energy, Cl₂'s fitted energy and F₂'s fitted energy.", "Our list of phases has no other structure of this formula, so none was compared.", "Its gap is called direct or indirect in the zone of the magnetic cell, which is twice as large as the crystal's primitive cell and folds its bands.", "In our tests on five chlorides and bromides, the gap in r²SCAN with a U was up to 1.5 eV too narrow. We have tested no fluoride, whose gap may be several eV too narrow.", "r²SCAN+U can choose the wrong magnetic order, or give one to a crystal that really has none."], "structure": {"cell": {"a": 4.232, "b": 25.588, "c": 5.158}, "sites": [["Rb", "2a", 0, 0, 0], ["Rb", "4d", 0, 0.1844, 0.0857], ["Mn", "4d", 0, 0.4168, 0.0824], ["Cl", "4d", 0, 0.3138, 0.0874], ["Cl", "4d", 0, 0.4107, 0.5914], ["F", "2b", 0, 0.5, 0.1077], ["F", "4d", 0, 0.0814, 0.597]], "relaxed_in": "r²SCAN+U (U = 1.7 eV on Mn)", "before_relaxation": {"source": "a calculated one from the Alexandria database", "space_group": "Imm2", "cell": {"a": 4.302, "b": 25.851, "c": 5.216}, "sites": [["Rb", "2a", 0, 0, 0], ["Rb", "4d", 0, 0.1842, 0.0815], ["Mn", "4d", 0, 0.4165, 0.0781], ["Cl", "4d", 0, 0.314, 0.0834], ["Cl", "4d", 0, 0.4106, 0.5873], ["F", "2b", 0, 0.5, 0.1041], ["F", "4d", 0, 0.082, 0.5925]]}}, "values": {"formation_energy_eV_per_atom": -2.412, "energy_above_hull_meV_per_atom": 34, "band_gap_eV": 4.67, "gap_is_direct": false, "least_direct_gap_eV": 4.74, "density_g_per_cm3": 3.36, "volume_Å3_per_atom": 23.27, "magnetic_order": "antiferromagnetic", "kind_of_order_is_decided_in_this_method": true, "net_moment_μB_per_formula_unit": 0.0, "dimensions_of_bonding": 3, "is_polar": true, "nearest_neighbours_Å": {"Mn–F": 2.12, "Mn–Cl": 2.54, "Rb–F": 2.93, "Rb–Cl": 3.15}, "neighbours": {"Rb1": "4 F (2 at 2.93 and 2 at 2.94 Å) and 4 Cl at 3.15 Å", "Rb2": "7 Cl at 3.22 to 3.34 Å and 2 F at 3.65 and 3.73 Å", "Mn": "3 F (2 at 2.12 and 1 at 2.13 Å) and 3 Cl (1 at 2.54 and 2 at 2.63 Å) [MnF₃Cl₃ octahedron, angles 86 to 97°]", "Cl1": "1 Mn at 2.63 Å and 5 Rb (1 at 3.31, 2 at 3.33 and 2 at 3.34 Å)", "Cl2": "2 Mn at 2.54 and 2.63 Å (173° apart) and 4 Rb (2 at 3.15 and 2 at 3.22 Å)", "F1": "2 Mn at 2.13 Å (173° apart) and 2 Rb at 2.93 Å", "F2": "2 Mn at 2.12 Å (175° apart) and 4 Rb (1 at 2.94 and 3 at 3.65 to 3.73 Å)"}, "shortest_distances_of_other_pairs_Å": {"Rb–Mn": 3.69}, "lowest_mixture_of_other_formulas": [{"formula": "Rb2MnCl4", "space_group": "I4/mmm", "share_of_atoms": 0.583, "formation_energy_eV_per_atom": -2.02, "structure_is_from": "the Materials Project"}, {"formula": "RbMnF3", "space_group": "Pm-3m", "share_of_atoms": 0.417, "formation_energy_eV_per_atom": -3.043, "structure_is_from": "the Materials Project"}], "energy_above_that_mixture_meV_per_atom": 34}, "notes_on_the_results": {"notes": ["Through its 3 Cl and 3 F, Mn shares corners with 5 Mn (Mn–F/Cl–Mn 173 to 175°). That count leaves out Rb.", "Occupations of the d shells' natural orbitals, out of 1 for each spin, with U = 1.7 eV on Mn: Mn, majority 1.00 × 3, 0.99 × 2 and minority 0.08, 0.07, 0.03 × 2, 0.02."]}, "run_times": {"relaxation_and_ground_state": ["The learned potential PET-OMat, first guess at the structure, which DFT may not use (12 atoms): 7 s on 4 vCPUs (Intel Xeon).", "r²SCAN+U single point, 9 runs (spin-polarised): from 23 s (12 atoms, 48 k-points, light settings) to 54 s (12 atoms, 144 k-points) on 4 vCPUs (Intel Xeon), summing to 4.7 min.", "r²SCAN+U single point, 7 runs (24 atoms, spin-polarised): from 12 s (36 k-points, light settings) to 41 s (72 k-points) on 16 vCPUs, summing to 2.4 min.", "r²SCAN+U relaxation (12 atoms, 48 k-points, spin-polarised, 5 steps): 19 s on 16 vCPUs (Intel Xeon).", "r²SCAN+U single point with band energies, 3 runs (24 atoms, 72 k-points, spin-polarised): from 43 s (bands at 15 k-points) to 98 s (bands at 54 k-points) on 16 vCPUs (Intel Xeon), summing to 3.4 min.", "Together these used 2.0 vCPU-hours."]}}